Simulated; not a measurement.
{"material": "amorphous Zr₅₅Hf₂₁Ba₁₇Sc₇ oxide", "nominal_atomic_percent": {"Ba": 6.08, "Hf": 7.51, "O": 64.22, "Sc": 2.5, "Zr": 19.68}, "how_its_cells_were_made": "The learned potential PET-MAD-S 1.6 cooled 6 melts of about 100 atoms (starting temperature 3600 to 4400 K) at 79 to 98 K/ps, with its pressure corrected to DFT's, to 45% of their starting temperature, and then to 300 K in a few ps. VASP, in r²SCAN+rVV10 without spin, then relaxed each glass's atoms and volume at 0 K. Springs kept the hot anions from pairing. So fast a quench leaves more disorder than a real glass has, and the composition may really crystallise or unmix.", "cell": "Number 5 of 6. One cell's values scatter about the glass's.", "atoms_in_the_cell": {"Ba": 6, "Hf": 8, "O": 65, "Sc": 2, "Zr": 20}, "structure": {"method": "A learned potential's quench, last relaxed in r²SCAN+rVV10 by our DFT code.", "cubic_cell_side_angstrom": 11.266, "positions_angstrom": {"Ba": [[10.43, 4.34, 9.21], [8.36, 0.75, 4.33], [7.07, 2.13, 8.0], [0.6, 0.21, 3.63], [2.92, 2.63, 9.66], [4.84, 5.46, 5.88]], "Hf": [[2.15, 6.07, 11.06], [6.1, 9.67, 1.31], [1.32, 3.38, 6.38], [2.37, 5.39, 3.12], [2.74, 9.15, 7.31], [9.23, 1.59, 0.59], [4.91, 10.76, 9.73], [3.42, 2.44, 3.54]], "O": [[7.14, 8.09, 9.61], [3.34, 2.98, 7.0], [8.33, 2.87, 10.55], [1.11, 9.73, 1.8], [1.72, 3.2, 2.71], [6.76, 10.78, 8.7], [10.53, 10.5, 5.64], [1.85, 11.0, 7.1], [5.86, 6.38, 8.05], [9.92, 7.2, 7.91], [7.81, 6.53, 5.84], [0.67, 2.13, 7.83], [11.12, 2.02, 0.18], [2.17, 8.74, 9.25], [3.5, 6.09, 9.69], [6.0, 8.65, 4.97], [6.53, 11.23, 5.85], [8.04, 8.88, 7.19], [10.6, 6.65, 5.41], [3.81, 6.85, 3.24], [1.99, 1.87, 5.06], [3.09, 7.41, 6.4], [9.75, 3.2, 2.08], [4.35, 9.46, 2.37], [6.09, 4.04, 1.5], [3.14, 0.03, 10.59], [9.09, 5.63, 3.57], [0.53, 5.56, 2.09], [7.94, 3.42, 4.61], [9.8, 7.85, 1.62], [1.31, 7.24, 3.87], [6.62, 7.73, 2.03], [4.07, 1.67, 1.87], [9.8, 0.04, 1.97], [4.47, 1.12, 4.68], [7.54, 1.99, 1.91], [6.47, 5.64, 3.57], [2.09, 4.93, 5.07], [10.17, 9.92, 8.26], [8.41, 4.54, 7.45], [5.55, 2.94, 10.41], [5.93, 6.3, 11.23], [0.44, 6.62, 10.19], [2.71, 10.06, 4.17], [1.3, 4.22, 10.97], [9.61, 8.34, 10.36], [0.32, 9.82, 10.59], [4.13, 4.21, 3.59], [9.24, 1.25, 7.13], [8.26, 5.78, 9.88], [5.99, 0.14, 0.08], [9.19, 8.42, 4.23], [9.21, 11.22, 10.6], [3.35, 5.23, 1.28], [2.53, 7.81, 0.83], [7.92, 9.38, 0.47], [4.78, 9.07, 10.96], [4.19, 10.2, 6.22], [0.75, 8.4, 7.01], [8.21, 5.39, 1.09], [10.78, 3.66, 5.55], [4.43, 0.82, 8.26], [4.66, 9.11, 8.38], [1.12, 5.1, 7.5], [6.47, 10.76, 2.94]], "Sc": [[7.89, 6.58, 8.01], [7.06, 4.45, 10.82]], "Zr": [[10.12, 9.73, 0.77], [5.25, 5.92, 1.95], [6.19, 9.69, 6.9], [2.21, 9.64, 11.16], [5.09, 7.33, 9.6], [9.11, 4.74, 5.6], [1.28, 6.52, 6.13], [0.33, 3.57, 1.36], [5.76, 2.01, 0.9], [10.88, 0.36, 7.35], [0.04, 8.21, 9.13], [3.39, 0.97, 6.5], [7.38, 7.43, 4.1], [4.88, 10.4, 4.2], [8.1, 7.22, 0.16], [8.39, 9.77, 9.39], [9.89, 8.57, 6.27], [2.58, 8.58, 2.86], [7.9, 4.06, 2.65], [10.55, 6.91, 3.23]]}}, "density": {"method": "The volume that VASP's r²SCAN+rVV10 gave after the learned potential's quench.", "known_error": "It was 4% from the measured density (root mean square) in 45 oxide glasses and dense films.", "g_per_cm3": 6.05}, "thermal_conductivity": {"method": "Calculated by the harmonic theory of Allen and Feldman, in r²SCAN+rVV10 without spin, by our plane-wave PAW DFT code. That relaxed the cell's atoms again at its volume, to 0.003 eV/Å, and found its force constants by perturbation theory, at 500 eV and Γ. They were interpolated to 4×4×4 wavevectors, with the long-ranged forces of the Born charges. A mode's diffusivity sums its couplings to the others by the heat flux, and we gave that sum's delta function a Gaussian's standard deviation of 1.1 meV, which is four spacings of the lower half of the modes. The modes have Bose–Einstein statistics, and the structure is frozen at every temperature. Anharmonicity, the long free paths of sound waves, any electrons' heat and a film's interfaces are left out.", "known_error": "It usually reads low, and it failed its check on films. For about 55 bulk oxide glasses at room temperature, it gave a median 0.8 of the measured value, and 0.65 to 1.1 for eight in ten. About a quarter of those were measured as diffusivities, which we multiplied by our own heat capacities. For 19 oxide and nitride films the median was 0.8 too, but that range was 0.5 to 1.6, and it predicted the changes between one laboratory's films no better than assuming none. In–Zn and In–Ga–Zn oxides read 0.45 to 0.75, and no oxide of Hf or Zr could be checked. Other temperatures are nearly unchecked, and the cold values can be much lower still, as Si₃N₄'s was at 100 K.", "at_300_k_w_per_m_k": 0.749, "along_x_y_and_z_at_300_k_w_per_m_k": [0.791, 0.701, 0.755], "by_temperature_w_per_m_k": {"100 K": 0.376, "150 K": 0.518, "200 K": 0.623, "250 K": 0.697, "300 K": 0.749, "400 K": 0.813, "500 K": 0.848, "600 K": 0.869}}, "dielectric_response": {"method": "Perturbation theory in r²SCAN+rVV10 by our DFT code, on a shifted 2×2×2 mesh, with the ions' part from the harmonic modes at Γ. One soft mode can dominate that part in a cell.", "known_error": "These weren't themselves checked against measurements. In 356 oxide cells both constants were a median 2% above those of a method in VASP, whose static constant erred by about 25% against measured oxides. That one was 1.6 to 1.8 times too high for five of nine films with much La or Zr, and only 0.4 to 0.6 of the four highest measured constants, those of Nb₂O₅, SrTa₂O₆, LaLuO₃ and a bismuth borate.", "electronic_dielectric_constant": 4.14, "static_dielectric_constant": 17.8, "mean_born_charges_e": {"Ba": 2.89, "Hf": 4.83, "O": -2.47, "Sc": 3.71, "Zr": 4.84}}, "run_times": ["r²SCAN+rVV10 relaxation, perturbation theory with a field and Allen–Feldman sums in our DFT code (101 atoms): 673 s on 16 vCPUs (AMD EPYC)."]}